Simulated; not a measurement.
{"formula": "ZrAl2Ge", "space_group": "I4/mmm", "property": "electric field gradients and quadrupole couplings", "method": {"name": "r²SCAN", "program": "dft", "known_error": "In our tests on 74 crystals, 83 quadrupole couplings of various elements lay typically 10% from the measured ones, and within 25% four times in five, though small ones can be far off."}, "notes": ["The gradients are for atoms at rest. Vzz is the tensor's principal value of largest size. A coupling is the size of eQVzz/h, for the isotope's tabulated quadrupole moment Q (Stone, IAEA, INDC(NDS)-0833, 2021)."], "caution": "Some of these results are doubtful; see the notes after them.", "values": {"sites": {"Zr": {"Vzz_1e21_V_per_m2": -4.53, "asymmetry": 0.0, "isotope": "91Zr", "quadrupole_coupling_size_MHz": 19.3, "highest_NQR_line_MHz": 5.79}, "Al": {"Vzz_1e21_V_per_m2": 0.41, "asymmetry": 0.0, "Vzz_axis": "along c", "isotope": "27Al", "quadrupole_coupling_size_MHz": 1.47, "highest_NQR_line_MHz": 0.441}, "Ge": {"Vzz_1e21_V_per_m2": 17.1, "asymmetry": 0.0, "isotope": "73Ge", "quadrupole_coupling_size_MHz": 81.1, "highest_NQR_line_MHz": 13.5}}}, "structure": {"cell": {"a": 3.885, "c": 9.165}, "sites": [["Zr", "2a", 0, 0, 0], ["Al", "4d", 0, 0.5, 0.25], ["Ge", "2b", 0, 0, 0.5]], "relaxed_in": "r²SCAN", "starting_structure": "a calculated one from the Alexandria database"}, "ground_state": {"method": "r²SCAN", "program": "dft", "energy_above_hull_meV_per_atom": 36, "magnetic_order": "none"}, "notes_on_the_results": {"notes": ["By Löwdin's projections, Al's p orbital along the axis of Vzz holds 0.72 electrons, and the two across it 0.72 each on average. These counts move charge from anions to cations, so they compare only between sites with like neighbours, and to about 0.03 electron. In our tests an imbalance of under 0.2 electron followed the gradient poorly.", "At Zr and Ge, a coarser mesh of k-points may change the gradient by up to a quarter, or by 0.04 × 10²¹ V/m² where it is small."]}, "run_times": {"this_property": ["r²SCAN single point with electric field gradients (4 atoms, 16,200 k-points): 11 s on 16 vCPUs (AMD EPYC).", "r²SCAN single point with electric field gradients (4 atoms, 5,400 k-points): 18 s on 4 vCPUs (AMD EPYC).", "r²SCAN single point (4 atoms, 3,200 k-points): 16 s on 4 vCPUs (AMD EPYC).", "Together these used 5.2 vCPU-minutes."]}}